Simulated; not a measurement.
{"formula": "WSeS", "space_group": "P-6m2", "property": "point defect", "of": {"defect": "F on Se's site"}, "method": {"name": "HSE06 supercell at one k-point, with the atoms held where r²SCAN+rVV10 left them after a search in PBEsol, and corrected for its size", "program": "VASP 6.6.1, with our DFT code for the band gap and the permittivities, and pydefect 0.10.1 for the correction", "known_error": "Twenty donors' levels were 0.13 eV from measured ones on average, but the eight deeper than 0.1 eV were 0.3 off and the worst 1.2."}, "notes": ["Charges from +1 to −1 were calculated, in a supercell of 54 atoms whose images lie 9.7 Å apart. There, at one mean-value k-point, away from Γ, VASP relaxed eleven defect structures with PBEsol, and then, with r²SCAN+rVV10, the best at each charge that the defect held. A relaxation stops, often at its first step in the second functional, once it is predicted to gain under 4 meV more in the first or 8 meV in the second, and that gain is counted. One that runs out of steps may have up to 50 meV left. The size correction (after Kumagai and Oba) uses a static permittivity of 6.0 to 14.1 by axis.", "Only the nearest neighbours are listed, so longer bonds may be left out.", "The remaining notes are on the crystal's structure and ground state.", "With spin–orbit coupling a gap in r²SCAN+rVV10 is usually too narrow, so it needn't be nearer the real one than the gap without."], "caution": "Some of these results are doubtful; see the notes after them.", "structure": {"cell": {"a": 3.232, "c": 12.826}, "sites": [["W", "1a", 0, 0, 0], ["W", "1d", "1/3", "2/3", 0.5], ["Se", "2g", 0, 0, 0.3682], ["S", "2h", "1/3", "2/3", 0.1203]], "relaxed_in": "r²SCAN+rVV10", "starting_structure": "a calculated one from the Alexandria database"}, "values": {"host_band_gap_eV": 1.18, "stable_charges": [1, 0], "further_charges_may_be_stable": true, "transition_levels": [{"charges": "+1/0", "above_valence_band_eV": 1.03, "below_conduction_band_eV": 0.15}]}, "ground_state": {"method": "r²SCAN+rVV10", "program": "our DFT code", "energy_above_hull_meV_per_atom": 13, "magnetic_order": "none"}, "notes_on_the_results": {"notes": ["VASP then ran HSE06 on four of the defect's structures and on the perfect cell, with the atoms held. Those are the states that were stable in r²SCAN or might become so, and the hybrid hasn't tested any other charge. The valence-band top is the perfect cell's highest level, moved by r²SCAN's step from its k-point to the true top, and the gap of 1.2 eV is HSE06's by our DFT code. These values leave out spin–orbit coupling, which narrows the ground state's gap by 0.11 eV.", "As the Fermi level rises through the gap, the defect's charge goes from +1 to 0. (+1/0) lies 1.03 eV above the valence-band top and 0.15 eV below the conduction-band bottom. No negative state was found to be stable in the gap (but no starting structure put a second electron into the first one's distortion).", "Counting from the valence-band top, the study from r²SCAN+rVV10's energies, in the same gap, has (+1/0) at 0.95 eV. That study's energy at a charge of 0 isn't plain r²SCAN's, whose self-interaction tends to spread a carrier. The trapped electron's energy is taken from its orbital, as calculated in the same structure without that carrier. Not all of that study's levels are settled.", "At a charge of +1, it has 3 W at 2.21 Å, where Se had 3 W at 2.52 Å, and lies 0.5 Å off the site. At a charge of 0, with one unpaired electron and 74% of the atoms' spin on one W, it has 3 W at 2.15 to 2.71 Å, where Se had 3 W at 2.52 Å, and lies 0.5 Å off the site.", "At a charge of −1 the extra electrons spread widely from each of the search's usual starting structures that settled in PBEsol, whose conduction band lies too low. So four distorted starting structures were relaxed again at a k-point where that band lies 0.31 eV higher. None gave a settled structure with those electrons localised in the gap. A DX centre isn't ruled out.", "The remaining notes are on the crystal's structure and ground state.", "The crystal's relaxation began in space group P3m1 with 6 atoms in the primitive cell, and ended within 0.03 Å of the higher symmetry of space group P-6m2.", "At its size, the gap in r²SCAN+rVV10 is typically 20 to 40% too narrow, by our tests, and can be under half the real one."]}, "run_times": {"this_property": ["Our DFT code, r²SCAN single point, 2 runs (6 atoms): 5 s (98 k-points) and 6 s (432 k-points) on 4 vCPUs (AMD EPYC).", "Our DFT code, r²SCAN single point with band energies, 3 runs (6 atoms): from 6 s (243 k-points, bands at 4 k-points) to 14 s (300 k-points, bands at 124 k-points) on 4 vCPUs (AMD EPYC), summing to 28 s.", "Our DFT code, HSE06 single point with band energies (6 atoms, 243 k-points, bands at 1 k-point): 45 s on 16 vCPUs (AMD EPYC).", "Our DFT code, HSE06 single point (6 atoms, 243 k-points): 25 s on 16 vCPUs (AMD EPYC).", "Our DFT code, r²SCAN DFPT Γ-point phonons, permittivity and Born charges with their ground state (6 atoms, 300 k-points, further k-points of its own for the field's response): 20 s on 16 vCPUs (AMD EPYC).", "pydefect, finite-size charge corrections, 15 runs: 2 to 4 s each on 4 vCPUs, summing to 37 s.", "Its runs, timed or not, include those on the perfect crystal, and the semilocal search for the defect's structures."]}}